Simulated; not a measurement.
{"formula": "Cu2Cr2O7", "space_group": "Fdd2", "property": "magnetic ground state among collinear orders", "method": {"name": "r²SCAN+U (U = 1 eV on Cr)", "program": "dft", "known_error": "On oxides and halides with a U in our tests, it told rightly whether a magnet has a net moment or is an antiferromagnet in 158 of 184, missed measured ordered moments by 0.3 μB on average, and gave an order to 10 of 11 that really have none. Its competing phases and elements may have used any of our builds. Put on one zero, their energies agreed within 0.13 meV per atom in nine of ten, but about one magnetic run in fifty ended in another state."}, "notes": ["The moments are spins alone, and a site's is that within a sphere whose radius is about 0.4 of its atom's shortest bond.", "A label such as O1 counts that element's sites, in the structure's order.", "r²SCAN binds monovalent Cu in oxides too weakly against divalent Cu and the metal, by about 0.1 eV for each Cu atom in our test against measurement. So it makes Cu₂O unstable against CuO and Cu, though the real one is stable."], "caution": "Some of these results are doubtful; see the notes after them.", "values": {"magnetic_order": "ferrimagnetic", "kind_of_order_is_decided_in_this_method": true, "net_moment_μB_per_formula_unit": 0.0, "site_moments_μB": {"Cu": 0.56, "Cr": -0.69, "O1": 0.07, "O2": 0.13, "O3": 0.09, "O4": 0.08}, "list_of_orders": [{"order": "the ground state's order (spins opposed in none of the Cu–Cu pairs at 3.13 Å, all of the Cr–Cu pairs at 3.24 Å, all at 3.27 Å, none of the Cr–Cr pairs at 3.29 Å, all of the Cr–Cu pairs at 3.36 Å and all at 3.78 Å)", "energy_meV_per_magnetic_atom": 0}, {"order": "spins opposed in all of the Cu–Cu pairs at 3.13 Å, all of the Cr–Cu pairs at 3.24 Å, none at 3.27 Å, none of the Cr–Cr pairs at 3.29 Å, all of the Cr–Cu pairs at 3.36 Å and none at 3.78 Å", "energy_meV_per_magnetic_atom": 11.7}, {"order": "spins opposed in half of the Cu–Cu pairs at 3.13 Å, all of the Cr–Cu pairs at 3.24 Å, half at 3.27 Å, half of the Cr–Cr pairs at 3.29 Å, 3/4 of the Cr–Cu pairs at 3.36 Å and half at 3.78 Å", "energy_meV_per_magnetic_atom": 30}]}, "structure": {"cell": {"a": 8.219, "b": 20.317, "c": 6.427}, "sites": [["Cu", "16b", 0.1058, 0.0826, 0], ["Cr", "16b", 0.0957, 0.3017, 0.7408], ["O", "8a", 0, 0, 0.4073], ["O", "16b", 0.0719, 0.3531, 0.5292], ["O", "16b", 0.0665, 0.2446, 0.2747], ["O", "16b", 0.0855, 0.0898, 0.7018]], "relaxed_in": "r²SCAN+U (U = 1 eV on Cr)", "starting_structure": "a guess, made by putting other elements into another crystal's structure, and relaxing or resizing it with learned potentials"}, "ground_state": {"method": "r²SCAN+U", "program": "dft", "energy_above_hull_meV_per_atom": 56}, "notes_on_the_results": {"notes": ["By their coarse meshes of k-points, the list's energies can be several meV off.", "Another structure of this formula, one built by analogy in space group P-1, lies 21 meV per atom below the crystal.", "Spins are parallel out to 3.13 Å, and opposed in all of the Cr–Cu pairs at 3.24 Å and in all at 3.27 Å. The pairs that O bridges at over 140° are Cr–O–Cr at 3.29 Å (144°), all parallel; and Cr–O–Cu at 3.37 Å (143°), all opposed.", "This is the lowest state found from 51 collinear starts. The list's distances and energies, per Cu or Cr atom, are from rougher runs with fewer k-points, on the structure relaxed from parallel spins. Some spins of a parallel start turned over by themselves, so there is no relaxed parallel state to compare with. The list leaves out further states, from +37 up.", "The electrons with a U may settle in several states, and this is the lowest that a search found in this cell.", "The crystal has moments on Cu, which has no U, and in our tests on such compounds so narrow a gap in r²SCAN+U was typically a seventh of HSE06's."]}}